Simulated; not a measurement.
{"formula": "Sc3RhAl2", "space_group": "P4/mmm", "property": "electric field gradients and quadrupole couplings", "method": {"name": "r²SCAN", "program": "dft", "known_error": "In our tests on 74 crystals, 83 quadrupole couplings of various elements lay typically 10% from the measured ones, and within 25% four times in five, though small ones can be far off."}, "notes": ["The gradients are for atoms at rest. Vzz is the tensor's principal value of largest size. A coupling is the size of eQVzz/h, for the isotope's tabulated quadrupole moment Q (Stone, IAEA, INDC(NDS)-0833, 2021). A site's number counts its element's sites in the structure's order."], "caution": "Some of these results are doubtful; see the notes after them.", "structure": {"cell": {"a": 3.335, "c": 9.896}, "sites": [["Sc", "1a", 0, 0, 0], ["Sc", "2g", 0, 0, 0.3474], ["Rh", "1d", 0.5, 0.5, 0.5], ["Al", "2h", 0.5, 0.5, 0.1742]], "relaxed_in": "r²SCAN", "starting_structure": "a calculated one from the Alexandria database"}, "values": {"sites": {"Sc1": {"Vzz_1e21_V_per_m2": -0.11, "asymmetry": 0.0, "isotope": "45Sc", "quadrupole_coupling_size_MHz": 0.609, "highest_NQR_line_MHz": 0.13}, "Sc2": {"Vzz_1e21_V_per_m2": 0.79, "asymmetry": 0.0, "isotope": "45Sc", "quadrupole_coupling_size_MHz": 4.2, "highest_NQR_line_MHz": 0.9}, "Rh": {"Vzz_1e21_V_per_m2": -3.88, "asymmetry": 0.0}, "Al": {"Vzz_1e21_V_per_m2": -0.12, "asymmetry": 0.0, "Vzz_axis": "along c (towards a neighbouring Rh)", "isotope": "27Al", "quadrupole_coupling_size_MHz": 0.436, "highest_NQR_line_MHz": 0.131}}}, "ground_state": {"method": "r²SCAN", "program": "dft", "energy_above_hull_meV_per_atom": 28, "magnetic_order": "none"}, "notes_on_the_results": {"notes": ["At Al, a coarser mesh of k-points changes the gradient by 8%.", "By Löwdin's projections, Al's p orbital along the axis of Vzz holds 0.89 electrons, and the two across it 0.84 each on average. These counts move charge from anions to cations, so they compare only between sites with like neighbours, and to about 0.03 electron. In our tests an imbalance of under 0.2 electron followed the gradient poorly.", "At Sc1, Sc2 and Rh, a coarser mesh of k-points may change the gradient by up to a quarter, or by 0.04 × 10²¹ V/m² where it is small."]}, "run_times": {"this_property": ["r²SCAN single point with electric field gradients (6 atoms, 3,468 k-points): 8 s on 16 vCPUs (AMD EPYC).", "r²SCAN single point with electric field gradients (6 atoms, 1,800 k-points): 15 s on 4 vCPUs (AMD EPYC).", "r²SCAN single point (6 atoms, 768 k-points): 12 s on 4 vCPUs (AMD EPYC).", "Together these used 3.9 vCPU-minutes."]}}